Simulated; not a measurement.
{"material": "amorphous Si₄₆Sn₁₅Te₃₉", "family": "selector and phase-change alloys", "design": {"base": "Si", "second": "Te", "second_percent": 39, "third": "Sn", "third_percent": 15, "fourth": null, "fourth_percent": 0}, "nominal_atomic_percent": {"Si": 46.0, "Sn": 15.0, "Te": 39.0}, "method": "One cell of this glass, which learned potentials quenched from the melt and DFT then relaxed. One cell's values scatter about the glass's. The melts were cooled under a load, which was chosen to bring six trial glasses near their measured densities. So fast a quench leaves more disorder than a real glass has, and the composition may really crystallise or unmix. VASP then calculated the cells in r²SCAN+rVV10 at one k-point, without spin. A cell counts as relaxed if no force is over 0.15 eV/Å. A learned potential proposes how the ions follow a strain or a field, and directions in which it slides are pinned. That can leave one cell's modulus a fifth too high. The moduli are Voigt's averages, an upper bound. Neighbours are counted within 0.4 Å of the sum of their covalent radii but not across four-membered rings, and their means are over the atoms. The mean bond length averages each kind of bond's median. The formation energy is from the elements' crystals and molecules, whose runs had their own cutoff and k-meshes, with no correction. The electrons' responses are plain r²SCAN's. The spectrum is of independent electrons on a finer mesh, with the empty bands raised by HSE06's shift. Tauc's line is fitted where α is 100,000 to 400,000 per cm. The index is at 1550 nm, from that spectrum alone. The index leaves out the defects' absorption, below the Tauc gap or under 0.25 eV in r²SCAN. A nearly gapless cell's index can be a fifth from the others'.", "check_against_measurements": {"summary": "Against measurements on chalcogenide films and glasses, this method's mean error, and its root-mean-square error in a change, were: density 3% low and 4% (32 cases, and 1 with no value); Young's modulus 14% low and 20% (32 cases); index 7% high and 11% (18 cases); dielectric constant κ 4% high and 24% (8 cases, and 2 with no value); Tauc gap 22% low and 29% (27 cases). Over amorphous materials of all sorts, they were 1% high and 2% for 50 bond lengths, and 1% high and 13% for 53 coordination numbers. Between like materials the Tauc gap did no better than predicting no change. There were too few cases to judge dielectric constant κ. No formation energy or thermal conductivity was compared.", "properties": {"density": {"bar": "met", "least_change_taken_as_resolved": "10%"}, "Young's modulus": {"bar": "missed, with an error in a change of 20%, against a bar of 13% and 44% for predicting no change", "least_change_taken_as_resolved": "22%"}, "refractive index": {"bar": "missed, with an error in a change of 11%, against a bar of 3.5% and 22% for predicting no change", "least_change_taken_as_resolved": "13%"}, "mean bond length": {"bar": "missed, with an error in a change of 2.7% among films, against a bar of 2% and 22% for predicting no change", "least_change_taken_as_resolved": "4%"}, "mean coordination number": {"bar": "missed, with an error in a change of 13% (15% among films), against a bar of 10% and 69% for predicting no change", "least_change_taken_as_resolved": "17%"}}, "failed": {"Tauc gap, between like materials": "an error in a change of 29%, against a bar of 9% and 24% for predicting no change"}}, "atoms_in_the_cell": {"Si": 46, "Sn": 15, "Te": 39}, "density_g_per_cm3": 4.529, "youngs_modulus_gpa": 34.337, "mean_coordination": 3.18, "mean_bond_length_angstrom": 2.584, "formation_energy_ev_per_atom": 0.032, "refractive_index": 4.197, "tauc_gap_ev": 0.687, "bulk_modulus_gpa": 24.989, "shear_modulus_gpa": 13.508, "hse06_gap_between_levels_at_gamma_ev": 0.284, "failures": ["It gave no response to a field. Its gap in r²SCAN is under 0.25 eV, which is too narrow for a finite field."], "structure_from_the_learned_potential": {"cubic_cell_side_angstrom": 14.333, "positions_angstrom": {"Si": [[2.444, 8.623, 3.288], [3.232, 3.527, 2.971], [7.341, 13.358, 8.109], [6.243, 1.228, 1.763], [9.124, 5.481, 7.258], [4.928, 8.629, 0.622], [4.082, 7.268, 4.151], [8.367, 11.2, 1.053], [6.951, 6.315, 6.871], [8.223, 11.818, 4.563], [8.975, 13.87, 3.765], [1.466, 4.234, 1.645], [4.945, 11.838, 2.77], [12.027, 10.572, 1.698], [13.961, 7.391, 11.869], [2.901, 5.472, 10.797], [10.089, 1.864, 6.856], [9.436, 12.503, 8.709], [8.259, 1.142, 0.561], [7.014, 10.746, 2.892], [1.453, 6.386, 0.779], [1.694, 7.506, 10.745], [9.221, 13.408, 1.406], [10.022, 9.5, 1.253], [0.457, 7.813, 2.327], [14.085, 9.645, 1.01], [2.371, 8.805, 12.535], [3.617, 5.099, 4.648], [3.558, 10.147, 1.931], [14.034, 5.932, 13.634], [9.422, 9.07, 6.754], [4.18, 5.313, 12.795], [7.222, 8.517, 3.618], [10.177, 10.854, 5.457], [0.053, 3.825, 12.659], [10.862, 12.574, 6.861], [3.888, 3.084, 13.508], [6.411, 6.045, 9.17], [10.591, 0.089, 5.428], [0.126, 9.397, 13.03], [6.568, 12.129, 6.236], [3.338, 7.21, 13.989], [7.261, 8.447, 5.989], [1.623, 2.846, 14.104], [5.632, 7.309, 2.44], [4.915, 3.158, 1.336]], "Sn": [[13.984, 2.527, 6.305], [12.474, 1.702, 1.187], [4.934, 1.823, 11.203], [7.021, 5.116, 12.843], [10.303, 4.569, 13.67], [10.701, 11.268, 12.125], [3.227, 12.19, 9.552], [3.385, 7.814, 6.912], [2.058, 12.871, 13.197], [12.502, 9.552, 9.752], [0.421, 12.967, 5.483], [13.993, 7.507, 4.942], [4.049, 1.204, 6.184], [12.089, 6.258, 1.043], [7.091, 8.261, 13.152]], "Te": [[10.471, 8.259, 13.48], [6.696, 5.055, 1.53], [7.775, 1.507, 7.92], [2.421, 1.354, 3.85], [9.808, 3.901, 5.416], [9.271, 9.984, 9.179], [3.937, 10.74, 12.15], [11.93, 6.79, 10.576], [13.147, 12.155, 7.762], [1.638, 9.702, 5.432], [11.582, 12.848, 0.446], [11.975, 2.108, 8.446], [12.425, 10.674, 4.194], [10.992, 7.151, 6.901], [9.67, 2.913, 1.704], [8.626, 4.853, 9.709], [7.685, 11.159, 12.959], [5.821, 9.988, 7.377], [9.627, 7.86, 3.137], [0.89, 0.619, 0.617], [13.509, 4.061, 2.721], [0.978, 3.83, 10.308], [1.05, 8.832, 8.756], [5.91, 4.404, 5.539], [14.058, 11.634, 11.936], [2.379, 0.274, 10.969], [1.513, 0.533, 7.541], [1.623, 5.422, 6.18], [4.962, 13.524, 0.871], [12.785, 0.587, 4.321], [5.964, 13.114, 10.166], [12.206, 2.523, 12.605], [4.352, 4.541, 8.936], [7.78, 1.975, 12.565], [1.408, 11.529, 1.575], [4.29, 12.641, 5.149], [5.655, 8.025, 10.536], [10.205, 13.769, 10.693], [7.037, 1.167, 4.139]]}}, "structure_relaxed_by_dft": {"cubic_cell_side_angstrom": 14.344, "positions_angstrom": {"Si": [[2.512, 8.682, 3.298], [3.274, 3.542, 2.955], [7.328, 13.344, 8.083], [6.307, 1.248, 1.74], [9.109, 5.465, 7.265], [4.942, 8.641, 0.599], [4.133, 7.308, 4.173], [8.358, 11.195, 1.03], [6.932, 6.3, 6.888], [8.234, 11.812, 4.542], [8.984, 13.867, 3.743], [1.477, 4.231, 1.657], [4.962, 11.855, 2.772], [12.026, 10.574, 1.721], [13.981, 7.395, 11.902], [2.87, 5.489, 10.816], [10.053, 1.793, 6.874], [9.409, 12.472, 8.706], [8.308, 1.136, 0.541], [7.02, 10.736, 2.89], [1.468, 6.385, 0.778], [1.697, 7.543, 10.765], [9.234, 13.395, 1.378], [10.012, 9.502, 1.245], [0.554, 7.827, 2.353], [14.092, 9.621, 1.051], [2.34, 8.857, 12.571], [3.637, 5.132, 4.618], [3.58, 10.178, 1.886], [14.039, 5.942, 13.668], [9.379, 9.035, 6.739], [4.155, 5.36, 12.8], [7.237, 8.514, 3.593], [10.167, 10.829, 5.456], [0.045, 3.849, 12.686], [10.86, 12.548, 6.869], [3.888, 3.115, 13.512], [6.379, 6.038, 9.189], [10.594, 0.047, 5.421], [0.082, 9.419, 13.069], [6.584, 12.091, 6.224], [3.321, 7.242, 13.996], [7.206, 8.422, 5.963], [1.615, 2.85, 14.121], [5.639, 7.299, 2.414], [4.943, 3.176, 1.314]], "Sn": [[13.93, 2.576, 6.254], [12.531, 1.786, 1.214], [4.95, 1.894, 11.218], [6.974, 5.19, 12.884], [10.308, 4.648, 13.673], [10.843, 11.294, 12.145], [3.207, 12.185, 9.523], [3.413, 7.802, 6.941], [2.066, 12.952, 13.186], [12.438, 9.552, 9.803], [0.423, 13.001, 5.531], [14.033, 7.385, 4.914], [4.057, 1.212, 6.297], [12.082, 6.325, 1.052], [7.038, 8.242, 13.204]], "Te": [[10.521, 8.302, 13.463], [6.747, 5.064, 1.565], [7.74, 1.492, 7.934], [2.488, 1.38, 3.902], [9.81, 3.858, 5.444], [9.273, 9.923, 9.17], [3.909, 10.818, 12.171], [11.945, 6.795, 10.587], [13.144, 12.162, 7.81], [1.621, 9.651, 5.466], [11.627, 12.896, 0.469], [11.995, 1.974, 8.418], [12.42, 10.728, 4.208], [10.976, 7.13, 6.9], [9.776, 2.915, 1.686], [8.621, 4.893, 9.725], [7.71, 11.097, 12.927], [5.834, 9.983, 7.423], [9.635, 7.827, 3.109], [0.896, 0.606, 0.585], [13.542, 4.114, 2.767], [0.909, 3.914, 10.307], [0.957, 8.76, 8.745], [5.923, 4.394, 5.53], [14.096, 11.691, 11.952], [2.395, 0.308, 10.911], [1.464, 0.638, 7.538], [1.683, 5.384, 6.227], [5.045, 13.539, 0.872], [12.788, 0.565, 4.32], [5.934, 13.121, 10.126], [12.198, 2.54, 12.646], [4.338, 4.496, 8.978], [7.808, 1.956, 12.573], [1.44, 11.532, 1.504], [4.301, 12.633, 5.174], [5.635, 8.042, 10.546], [10.157, 13.756, 10.703], [7.056, 1.167, 4.133]]}}, "run_times": ["melt and quench on a learned NEP in LAMMPS, and an anneal on PET-MAD-S 1.6, 6 runs (100 atoms): 1,338 to 1,369 s each on 4 vCPUs (AMD EPYC).", "r²SCAN+rVV10 relaxation in VASP, 6 runs (100 atoms): 386 to 1,344 s each on 16 vCPUs (AMD EPYC).", "r²SCAN response to a field in VASP, 3 runs (100 atoms): 1,487 to 4,125 s each on 16 vCPUs (AMD EPYC, Intel Xeon).", "r²SCAN+rVV10 force constants in VASP, 2 runs (100 atoms): 463 to 507 s each on 16 vCPUs (AMD EPYC, Intel Xeon).", "r²SCAN+rVV10 elastic constants in VASP, 6 runs (100 atoms): 567 to 1,204 s each on 16 vCPUs (AMD EPYC, Intel Xeon).", "HSE06 levels in VASP, 4 runs (100 atoms): 123 to 205 s each on 16 vCPUs (AMD EPYC, Intel Xeon).", "r²SCAN optical spectrum in VASP, 4 runs (100 atoms): 547 to 839 s each on 16 vCPUs (AMD EPYC).", "r²SCAN response to a field in VASP, with no result: 84 s on 16 vCPUs (AMD EPYC)."]}